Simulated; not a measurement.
{"formula": "LaZn2GaGe", "space_group": "P4/nmm", "property": "electric field gradients and quadrupole couplings", "method": {"name": "r²SCAN", "program": "dft", "known_error": "In our tests on 74 crystals, 83 quadrupole couplings of various elements lay typically 10% from the measured ones, and within 25% four times in five, though small ones can be far off."}, "notes": ["The gradients are for atoms at rest. Vzz is the tensor's principal value of largest size. A coupling is the size of eQVzz/h, for the isotope's tabulated quadrupole moment Q (Stone, IAEA, INDC(NDS)-0833, 2021). A site's number counts its element's sites in the structure's order."], "caution": "Some of these results are doubtful; see the notes after them.", "values": {"sites": {"La": {"Vzz_1e21_V_per_m2": 5.5, "asymmetry": 0.0, "isotope": "139La", "quadrupole_coupling_size_MHz": 27.4, "highest_NQR_line_MHz": 5.87}, "Zn1": {"Vzz_1e21_V_per_m2": -2.66, "asymmetry": 0.0, "isotope": "67Zn", "quadrupole_coupling_size_MHz": 7.84, "highest_NQR_line_MHz": 2.35}, "Zn2": {"Vzz_1e21_V_per_m2": 0.8, "asymmetry": 0.0, "isotope": "67Zn", "quadrupole_coupling_size_MHz": 2.37, "highest_NQR_line_MHz": 0.71}, "Ga": {"Vzz_1e21_V_per_m2": -8.19, "asymmetry": 0.0, "Vzz_axis": "along c", "isotope": "69Ga", "quadrupole_coupling_size_MHz": 33.9, "highest_NQR_line_MHz": 16.9}, "Ge": {"Vzz_1e21_V_per_m2": 2.8, "asymmetry": 0.0, "isotope": "73Ge", "quadrupole_coupling_size_MHz": 13.3, "highest_NQR_line_MHz": 2.21}}}, "structure": {"origin_choice": 2, "cell": {"a": 4.31, "c": 10.492}, "sites": [["La", "2c", 0.25, 0.25, 0.2523], ["Zn", "2a", 0.75, 0.25, 0], ["Zn", "2c", 0.25, 0.25, 0.6289], ["Ga", "2b", 0.75, 0.25, 0.5], ["Ge", "2c", 0.25, 0.25, 0.8641]], "relaxed_in": "r²SCAN", "starting_structure": "a guess, made by putting other elements into another crystal's structure, and relaxing or resizing it with learned potentials"}, "ground_state": {"method": "r²SCAN", "program": "dft", "energy_above_hull_meV_per_atom": 0, "magnetic_order": "none"}, "notes_on_the_results": {"notes": ["By Löwdin's projections, Ga's p orbital along the axis of Vzz holds 1.07 electrons, and the two across it 0.80 each on average. These counts move charge from anions to cations, so they compare only between sites with like neighbours, and to about 0.03 electron. In our tests such counts followed large changes of a gradient, but not always those of about 10%.", "At La, Zn1, Zn2 and Ge, a coarser mesh of k-points may change the gradient by up to a quarter, or by 0.04 × 10²¹ V/m² where it is small."]}, "run_times": {"this_property": ["r²SCAN single point with electric field gradients (10 atoms, 2,000 k-points): 19 s on 16 vCPUs (AMD EPYC).", "r²SCAN single point with electric field gradients (10 atoms, 968 k-points): 36 s on 4 vCPUs (AMD EPYC).", "r²SCAN single point (10 atoms, 432 k-points): 27 s on 4 vCPUs (AMD EPYC).", "Together these used 9.3 vCPU-minutes."]}}